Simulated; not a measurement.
{"formula": "Al2Mo3O12", "space_group": "Pbcn", "property": "the electronic and static permittivities, Born charges and optical vibrations at Γ", "method": {"name": "the dielectric response, starting from the crystal as relaxed in BLYP", "program": "our DFT code", "run_in": "BLYP", "as_run": ["Our DFT code calculated the response to a field and the vibrations at Γ by perturbation theory in BLYP, for the relaxed crystal."], "by_quantity": ["birefringence: BLYP, of the electrons alone, at long wavelengths; in size", "refractive index: BLYP, of the electrons alone, at long wavelengths"], "in_general": "Perturbation theory gives the electronic permittivity and, except in most magnets, the Born charges. Where it can't take the ground state's functional, another stands in. Harmonic vibrations give the ions' part. Against measurements, r²SCAN's electronic permittivity was typically 5% off (HSE06's 2%), at worst 31% high or 66% low, and the top frequency 3%. Across 120 crystals, r²SCAN's static permittivity was typically 4% off below 20, and 21% above. Our DFT code gives the electrons' response and force constants. A repeat uses VASP. Our own scripts take slopes where runs give only forces or Berry phases, impose symmetry and sum rules, find the modes, and apply Gonze and Lee's formulas."}, "notes": ["Our DFT code calculated the response to a field and the vibrations at Γ by perturbation theory in BLYP, for the relaxed crystal."], "structure": {"cell": {"a": 12.921, "b": 9.216, "c": 9.296}, "sites": [["Al", "8d", 0.1177, 0.2503, 0.0322], ["Mo", "4c", 0, 0.5283, 0.25], ["Mo", "8d", 0.1445, 0.1085, 0.3869], ["O", "8d", 0.0239, 0.1852, 0.4384], ["O", "8d", 0.0704, 0.3599, 0.8713], ["O", "8d", 0.0887, 0.4157, 0.1541], ["O", "8d", 0.1402, 0.0827, 0.9149], ["O", "8d", 0.162, 0.145, 0.1997], ["O", "8d", 0.2456, 0.1861, 0.4927]], "relaxed_in": "BLYP", "starting_structure": "a measured one from the Crystallography Open Database"}, "values": {"electronic_permittivity": 3.08, "static_permittivity": 7.2, "refractive_index": 1.756, "birefringence": 0.023, "lowest_optical_vibration_at_Γ_in_cm⁻¹": 49, "highest_vibration_at_Γ_without_the_longitudinal_shift_in_cm⁻¹": 986, "highest_vibration_at_Γ_with_the_longitudinal_shift_in_cm⁻¹": 987}, "notes_on_the_results": {"notes": ["Electronic permittivity ε∞, with the ions held: 3.04 along a, 3.12 along b and 3.08 along c, with a mean of 3.08. Well below the gap and above the vibrations, the mean gives a refractive index of 1.756, and the birefringence is 0.023.", "Born charges in e, as means over directions, with their range over an element's sites: Al +4.56, Mo +3.50 to +3.62, O −1.79 to −1.56.", "Static permittivity, with the ions free and the cell held: 6.97 along a, 7.31 along b and 7.22 along c, with a mean of 7.17. Of the 4.08 that the ions add to the mean, 0.72 comes from the vibration at 378 cm⁻¹ (kinetic energy 65% Al and 30% O), 0.47 from that at 348 cm⁻¹ (51% Al and 41% O) and 0.40 from that at 384 cm⁻¹ (53% Al and 37% O). The lowest vibration that adds 0.1 or more is at 326 cm⁻¹ (84% O and 14% Al), and adds 0.20. The polar vibrations' mean frequency, weighted by what each adds and taken over inverse squares, is 337 cm⁻¹. That leaves out those under 95 cm⁻¹, which together add only 0.09.", "Optical vibrations at Γ, without the longitudinal shift, run from 49 to 986 cm⁻¹, and number 201. The lowest one's kinetic energy is 90% O, and the highest one's 87% O and 12% Mo. With the field that a long polar wave brings, the highest frequency in any direction is 987 cm⁻¹."]}, "run_times": {"this_calculation": ["Our DFT code, BLYP DFPT Γ-point phonons, permittivity and Born charges with their ground state (68 atoms, 8 k-points, further k-points of its own for the field's response): 5.4 min on 16 vCPUs (AMD EPYC)."]}}